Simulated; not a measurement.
{"formula": "CuNi3Se8", "space_group": "C2/m", "property": "optical response and colour of a metal", "method": {"name": "r²SCAN", "program": "dft", "known_error": "In our tests on 21 metals, its reflectance near 633 nm missed the measured one by 4 percentage points in the median, but by 19 to 28 in copper, TiN and AuAl₂, and in an earlier test by 38 in VN."}, "notes": ["The spectrum is that of independent particles, without local fields or spin–orbit coupling. The free electrons' damping isn't calculated, but taken as 0.1 eV. The transitions between bands are smeared by 0.1 eV, and their lifetimes, which would smooth peaks and dips, are left out.", "A reflectance is a flat surface's at normal incidence, and the colour is that of its mirror reflection in daylight. They and ε are means over polarisations. The film is free-standing and has that mean ε, and the sunlight is AM1.5G. The sphere is far smaller than the wavelength, and a value for a range is a mean over photon energy.", "The lowest plasmon is taken as the first energy at which ε₁ rises through zero with an ε₂ under 2, or under 5 if that zero is sharp. The strongest peak of energy loss can lie far higher. Over 8 eV ε₁ often grazes zero, so the plasmon can be many eV wide, and another zero could have counted. Its energy hasn't been tested against measurement."], "values": {"unscreened_plasma_energy_of_free_electrons_eV": 3.3, "least_unscreened_plasma_energy_over_polarisations_eV": 3.18, "polarisation_of_plasmon_and_onset": "none, as they are those of the mean ε", "lowest_plasmon_eV": 20.63, "interband_onset_eV": null, "reflectance_percent": {"450 nm": 57, "550 nm": 62, "633 nm": 63, "650 nm": 63}, "permittivity_at_633_nm": {"ε1": -8.4, "ε2": 22}, "interband_ε2": {"0.5 eV": 62, "0.75 eV": 42, "1 eV": 40, "1.25 eV": 34, "1.5 eV": 32, "2 eV": 21, "3 eV": 9.1, "5 eV": 3.7}, "plasmonic_quality_−ε1/ε2_at_633_nm": 0.38, "colour_CIELAB": {"L*": 83, "a*": -2, "b*": 5, "C*": 5}, "sunlight_absorbed_by_an_opaque_piece_percent": 38, "daylight_through_a_10_nm_film_percent": 23, "width_of_hyperbolic_range_eV": 0.0, "absorption_of_a_small_sphere_in_water_um2_per_um3": {"400 to 700 nm": 20, "700 to 1350 nm": 4.5}, "mean_interband_ε2_from_800_to_2500_nm": 40}, "structure": {"cell": {"a": 10.002, "b": 7.117, "c": 7.821, "beta": 126.18}, "sites": [["Cu", "2a", 0, 0, 0], ["Ni", "2b", 0, 0.5, 0], ["Ni", "4f", 0.25, 0.25, 0.5], ["Se", "4i", 0.0499, 0, 0.3793], ["Se", "4i", 0.4499, 0, 0.6535], ["Se", "8j", 0.1962, 0.2503, 0.1594]], "relaxed_in": "r²SCAN", "starting_structure": "a calculated one from the Alexandria database"}, "ground_state": {"method": "r²SCAN", "program": "dft", "energy_above_hull_meV_per_atom": 38, "magnetic_order": "none"}, "notes_on_the_results": {"notes": ["The free electrons' plasma energy is 3.30 eV (3.4 along b, 3.3 nearly perpendicular to the ab plane and 3.2 at 5° from a). The mean ε₁ first rises through zero at 0.79 eV, but with an ε₂ of 44 that is too damped to count as a plasmon. The lowest zero that is sharp, or has little loss, is the plasmon at 20.63 eV.", "The mean ε₂ of the transitions between bands is already over 1 at 0.3 eV, the lowest energy that is looked at, so no onset is given. A clear window, in which it stays under 1 just above the plasmon, is looked for only where the plasmon lies under 5 eV.", "At 633 nm, by axis, ε is −13 + 26i at 8° from c, −8.6 + 21i along b and −3.9 + 19i nearly perpendicular to the bc plane. Depending on the polarisation, the reflectance runs from 57 to 68%, a contrast of 11 points.", "The absorption of a small sphere of it in water has no strong, clear peak between 0.5 and 5 eV, but rises to 84 μm² per μm³ by 5 eV. The sphere's plasmon needs ε₁ near −3.5 and a small ε₂.", "From 4.96 eV to 6.61 eV, ε₁ is negative for one polarisation and positive for another, and that is the widest of several such stretches. But to count as hyperbolic it has to be larger in size than ε₂ in both, and no such range is 0.05 eV wide. Within that stretch it comes nearest at 5.89 eV, where ε is −1.9 + 2.5i at 10° from a and 1.8 + 2.4i along b."]}, "run_times": {"this_property": ["r²SCAN single point with independent-particle optics (12 atoms, 294 k-points, 184 bands, k·p interpolation between the k-points): 92 s on 16 vCPUs (AMD EPYC)."]}}